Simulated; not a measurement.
{"formula": "SrAl2O4", "space_group": "P2_1", "property": "self-trapping of a carrier as a small polaron", "of": {"carrier": "electron"}, "method": {"name": "r²SCAN supercell at one k-point, searched from several distortions in PBEsol, with the carrier's self-interaction avoided by taking its energy from an orbital of the distorted, neutral cell and its forces from a run with a twentieth of it", "program": "VASP 6.6.1, with our DFT code for the permittivities", "known_error": "In 34 cases in oxides and halides, of which only three were free holes, it agreed with measurement on whether a carrier traps itself."}, "notes": ["A starting distortion around a single atom was calculated for Sr, and for no other element.", "Only a few of the crystal's bonds and sites were distorted, so a trap elsewhere isn't ruled out.", "The remaining notes are on the crystal's structure and ground state.", "The gap in r²SCAN is typically 20 to 30% too narrow, by our tests."], "structure": {"cell": {"a": 5.164, "b": 8.808, "c": 8.445, "beta": 93.5}, "sites": [["Sr", "2a", 0.199, 0, 0.0303], ["Sr", "2a", 0.2516, 0.9929, 0.4898], ["Al", "2a", 0.2, 0.323, 0.32], ["Al", "2a", 0.2222, 0.3247, 0.7082], ["Al", "2a", 0.2713, 0.6547, 0.2], ["Al", "2a", 0.2883, 0.662, 0.8099], ["O", "2a", 0.0623, 0.1985, 0.8287], ["O", "2a", 0.0979, 0.8276, 0.7941], ["O", "2a", 0.1016, 0.5093, 0.7322], ["O", "2a", 0.1181, 0.275, 0.5131], ["O", "2a", 0.3439, 0.5027, 0.3282], ["O", "2a", 0.3541, 0.6064, 0.0082], ["O", "2a", 0.4083, 0.1769, 0.2687], ["O", "2a", 0.4369, 0.8218, 0.2639]], "relaxed_in": "r²SCAN", "starting_structure": "a measured one from the Crystallography Open Database"}, "values": {"trapping_energy_eV": 0.0}, "ground_state": {"method": "r²SCAN", "program": "our DFT code", "energy_above_hull_meV_per_atom": 0, "magnetic_order": "none"}, "notes_on_the_results": {"notes": ["The supercell has 56 atoms, and its images lie 9.6 Å apart. In that cell, at one mean-value k-point, away from Γ, VASP relaxed three starting distortions with PBEsol, in which none bound the electron, and then the likeliest of them with r²SCAN. In r²SCAN, at that k-point, the undistorted cell's lowest empty orbital is 62% on O, 24% on Sr and 14% on Al, counting only what lies within spheres about the atoms, which would miss much of it if it is s-like.", "No self-trapped electron was found. From the likeliest starting structure it spread too far to count as localised in both functionals, even when the forces that it exerts on the atoms were artificially increased. So the trapping energy is given as 0. A large polaron, wider than the cell, isn't ruled out."]}, "run_times": {"this_property": ["Our DFT code, r²SCAN single point (28 atoms, 24 k-points): 19 s on 4 vCPUs (AMD EPYC).", "Our DFT code, r²SCAN DFPT Γ-point phonons, permittivity and Born charges with their ground state (28 atoms, 24 k-points, further k-points of its own for the field's response): 69 s on 16 vCPUs (AMD EPYC).", "pydefect, finite-size charge corrections: 2 s on 4 vCPUs (AMD EPYC)."]}}